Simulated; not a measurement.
{"formula": "SrTe2O5", "space_group": "P2_1/c", "property": "band gap under pressure", "method": {"name": "r²SCAN, from cells of slightly less and more volume with the shape and atoms relaxed, at 0 K", "program": "dft", "known_error": "In our tests of r²SCAN on nine mostly stiff crystals without moments, the gap's dE/d ln V was on average 1.0 eV from the measured one and its dE/dP 7 meV per GPa, though a soft crystal's error per GPa can be many times that."}, "notes": ["The slopes leave out spin–orbit coupling, which can change them.", "The remaining notes are on the crystal's structure and ground state.", "The gap in r²SCAN is typically 20 to 30% too narrow, by our tests."], "structure": {"cell": {"a": 9.54, "b": 6.009, "c": 11.636, "beta": 115.49}, "sites": [["Sr", "4e", 0.015, 0.2118, 0.1394], ["Te", "4e", 0.267, 0.6808, 0.215], ["Te", "4e", 0.3504, 0.1328, 0.4892], ["O", "4e", 0.1133, 0.6477, 0.5943], ["O", "4e", 0.1607, 0.5187, 0.2883], ["O", "4e", 0.2051, 0.5145, 0.848], ["O", "4e", 0.2281, 0.0655, 0.5939], ["O", "4e", 0.4791, 0.6097, 0.0838]], "relaxed_in": "r²SCAN", "starting_structure": "a guess, made by putting other elements into another crystal's structure, and relaxing or resizing it with learned potentials"}, "values": {"gap_slope_with_pressure_meV_per_GPa": -76.9, "gap_slope_with_log_volume_eV": 1.8, "least_direct_gap_slope_with_log_volume_eV": 1.8, "hydrostatic_bulk_modulus_GPa": 23.4}, "ground_state": {"method": "r²SCAN", "program": "dft", "energy_above_hull_meV_per_atom": 0, "band_gap_eV": 4.04, "band_gap_with_spin_orbit_eV": 4.03, "magnetic_order": "none"}, "notes_on_the_results": {"notes": ["With 2% less and more volume (steps of 0.02 in ln V), and the shape and atoms relaxed, the pressure changes by +0.49 and −0.44 GPa, which is a bulk modulus of 23.4 GPa. Each 1% of volume changes a by 0.27%, b by 0.46% and c by 0.16%, and the angles too.", "The r²SCAN gap changes by −37 meV when squeezed and by +35 meV when stretched, so dE/d ln V is 1.80 eV and dE/dP is −76.9 meV per GPa.", "The gap stays direct, so the least direct gap has nearly the same slope."]}, "run_times": {"this_property": ["r²SCAN relaxation in a fixed cell, 7 runs (32 atoms, 72 k-points): from 24 s (3 steps) to 68 s (7 steps) on 16 vCPUs, summing to 5.3 min.", "r²SCAN single point with band energies, 3 runs (32 atoms, 16 k-points, bands at 35 k-points): 17 to 21 s each on 16 vCPUs, summing to 57 s.", "Together these used 1.7 vCPU-hours."]}}